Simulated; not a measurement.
{"subject": "InAlP₂ with Ge on 6.25% of the P sites (1.4×10²¹ cm⁻³)", "series": ["Dopants on 6.25% of the P sites of InAlP₂ (1.4×10²¹ cm⁻³)", "Ge on P in InAlP₂"], "host": {"name": "InAlP₂", "space_group": "P-4m2", "conventional_vectors_ang": {"a": [0.0, -4.016, 0.0], "b": [4.016, 0.0, 0.0], "c": [0.0, 0.0, 5.694]}, "about": "Its lattice was relaxed beforehand in our DFT code, with r²SCAN. It's an ordered model of an alloy whose real crystals are usually disordered.", "conduction_edge_at": "M", "valence_edge_at": "Γ"}, "cell": {"about": "One neutral dopant in a periodic cell with the undoped lattice, so the dopants form an ordered array, all of them substitutional, with no pairs, clusters or compensating defects. It doesn't show whether so much can be dissolved, or how much of it would be active in a real sample. In particular, one neutral dopant can't form a negative DX centre by taking another's electron.", "formula": "In8Al8P15Ge", "nearest_dopants_apart_ang": 9.8, "vectors_ang": [[0.0, 8.033, 5.694], [8.033, 0.0, -5.694], [0.0, 8.033, -5.694]]}, "structure": {"method": "r²SCAN in VASP 6.6.1 (our patched build), on a k-mesh of 3×3×3, through Γ, with our own optimiser. PBEsol first relaxed 6 starts with no symmetry in a cell of 64 atoms: the dopant on its site, with its neighbours moved out or in, with a bond broken in either of two ways, and shaken. r²SCAN then relaxed the lowest few there, each with the symmetry that it nearly had, and the best once more with no symmetry and a bond stretched. The lowest, and up to three others that might be lower at this concentration, were then relaxed in this cell. A form with less symmetry is taken only if it's lower by about 0.03 eV. In r²SCAN, a dopant whose valence differs from the replaced atom's began with a moment, and unless one is given lost it, or was lower without it. A hybrid's own relaxation, which wasn't run, might trap a carrier that this leaves free. On a k-mesh of 6×6×6, shifted off Γ, the best form's forces were large, so it was relaxed again there.", "site": "P site, beside 2 Al and 2 In", "point_group": "mm2", "keeps_the_site's_symmetry": true, "dopant's_move_ang": 0.08, "bonds_ang": ["Al 2.436", "Al 2.436", "In 2.596", "In 2.596"], "the_replaced_atom's_bonds_ang": ["Al 2.389", "Al 2.389", "In 2.538", "In 2.538"], "atoms_near_the_dopant_ang": ["Ge 0.000 0.000 0.000", "Al 2.086 0.000 1.257", "Al -2.086 0.000 1.257", "In 0.000 -1.978 -1.682", "In 0.000 1.978 -1.682", "P 2.034 -2.024 2.533", "P -2.034 2.023 2.533", "P 2.034 2.024 2.533", "P -2.034 -2.023 2.533", "P 0.000 3.997 -0.091", "P 0.000 -3.997 -0.091", "P 4.046 0.000 -0.089", "P -4.046 0.000 -0.089"]}, "lattice_strain": {"method": "r²SCAN in VASP 6.6.1 (our patched build): the doped cell's stress, less the undoped cell's and corrected for the plane waves' cutoff and the forces left on its atoms, over the host's stiffness. This is the strain that would free the cell, to first order, averaged over the dopant's orientations. It includes the free carriers' own effect. The bands below are at the undoped lattice, and the gap's further change is the undoped host's under this strain, in r²SCAN.", "known_error": "Against measured lattices, for 17 dopants in Si, Ge, diamond, GaAs, GaSb and two oxides, the median error in the strain over the dopants' density was 0.25 Å³, or 9%, with every sign right, which passed our check. In those oxides, Nb's in SrTiO₃ was 1% too large, and Sn's in In₂O₃ 37% too small. It has no layered host.", "mean_linear_strain_percent": 0.306, "by_axis_percent": {"across c": 0.066, "along c": 0.787}, "linear_strain_over_the_dopants'_density_ang3": 2.25, "gap's_further_change_eV": -0.009}, "bands": {"method": "Each method is a self-consistent run in VASP 6.6.1 (our patched build) on the structure above, with a Gaussian smearing of 0.08 eV and no spin–orbit coupling. Our own script unfolds its orbitals by projecting them on the host's Bloch states. A doped cell's band edge is where most of the weight of the host's edge state has gone, so the dopant's own states may lie in the gap beyond it. Where the dopant splits degenerate states, an edge or valley is the mean of those that fold onto one k-point of the cell. Changes are from the same cell with no dopant, and an edge's own shift is against the mean potential at the cores of the host's atoms beyond the dopant's neighbours. A share on an atom is that of the weight within all the atoms' spheres. Carriers count as free where over half of their orbital (or 35%, if that gives a whole number of them) lies on the host's few states nearest the edge, or nearly all on its nearest dozen, and the edge itself holds some. Two filled orbitals that share one such state evenly count as one. The plane waves reach 430 eV, with the PAW files Al_GW, Ge_d_GW, In_d_GW and P_GW. The undoped host's Fermi surface for that many carriers comes from fine k-meshes of its primitive cell, in the same method, at 0 K, and gives the rigid bands' values. The unfolded band's shift and slope at 4 pairs of k-points then give the values with the dopant, and those with the same carriers in a uniform background in its place. Those points lie away from the array's Bragg planes, on HSE06's surface for the nearest of 0.5, 1, 2 or 3 carriers in the cell. An ordered array also slows an orbital just by mixing in the host's states that it folds nearby, as a random alloy wouldn't. So the slope is divided by that which the same mixture of up to 14 of the nearest would have in the rigid bands. The Fermi level and the edges keep the array's repulsion between those states, except among nearly level ones, whose mean is taken. The optical mass is ne²/ε₀ωp², with ωp unscreened, so a measured plasma edge lies lower by about √ε∞. It has no enhancement by phonons. None of these functionals has the carriers' dynamical screening, which narrows a real doped crystal's gap, and only the hybrid has part of their exchange. The array folds host states near the valence edge onto each other, and the dopant's self-consistent potential mixes them. The scattering potential is the root-mean-square matrix element between those that first become nearly level, about 0.21 eV from the edge and 0.78 Å⁻¹ apart, times the cell's volume. Where a second band is nearly level at the same wavevector, the mean includes the element with it too, which may be zero by symmetry. In the Born approximation the rate of scattering between them goes as its square. It isn't a mobility, and says nothing of scattering between other states. It's left out where the dopant mixes them strongly with further levels. Levels are from the doped cell's valence edge, and their ranges are over the k-points that were run. The dopant's own are the states with over a quarter of their weight on it, within the energies that were looked at. For these levels, an edge that isn't well defined is taken as the undoped cell's, aligned by the potential at the cores, or, in a cell with no free carriers or partly filled band, as its lowest empty level, if that is higher.", "known_error": "The masses missed our check against measured plasma energies: for 10 pairs of host and dopant, HSE06's median error was 32%, and the meta-GGAs' 19 to 34%. In HSE06, Mo in In₂O₃ got no mass, and counts as a miss. P in Ge was within 1%, Sn in In₂O₃ about 10% too light, C in GaAs 45% too heavy, and Nb in SrTiO₃ 65% too light. Two labs' masses for Al in ZnO themselves differ by a factor of 1.8. The rise of the absorption edge, or of the Fermi level over the valence edge, missed our check: for 10 donors in oxides and GaN, HSE06's was always above the measured one, by a median of 0.24 eV, or 82%, and the meta-GGAs' by 0.23 to 0.29 eV. It had the right order in 39 of the 41 pairs of one lab's samples that differ by over 0.05 eV. The gap's narrowing by carriers missed our check: for Si in β-Ga₂O₃ and Zn in GaAs, HSE06 gave only about 12% of that inferred from measurements, and the meta-GGAs about 5%. Which of a dopant's carriers are bound, and its own levels, weren't checked against measurements, and one dopant in a cell can't be a mixture of charge states. Mo on 6.25% of In₂O₃'s In sites has no free electrons here in HSE06, though measured Mo-doped films have 2 to 5×10²⁰ cm⁻³. In our tests on F in ZnO and Al in Si, a cutoff of 620 eV with finer grids moved the meta-GGAs' change of gap, Fermi level and mass by at most 1%. For Al in 54 atoms of Si, a finer k-mesh moved HSE06's by 3%, 1% and under 1%. The array's shape matters. For 147 dopants in two shapes of cell, scaled to one concentration, r²SCAN's change of gap differed by a median of 0.012 eV (28% of it), and for one in ten by over 0.04 eV, or more than its own size. Between two shapes of cell, for 120 donors and acceptors in r²SCAN, the dopant's effect on the Fermi level differed by a median of 0.006 eV (2% of its depth), and for one in ten by over 0.04 eV (9%). Its effect on the mass differed by under 4% of the mass for nine in ten.", "HSE06, a screened hybrid": {"k_mesh": "2×2×2, shifted off Γ", "spin": "It was started with a moment, and the array's moments are all parallel. An edge's level is the two spins' mean.", "outcome": "The dopant mixes so strongly with the host's valence band that its holes are neither clearly free nor clearly bound, so they are given no number, Fermi level or mass.", "moment_bohr_magnetons": {"in_the_dopant's_sphere": 0.2, "in_its_neighbours'": 0.13}, "undoped_gap_eV": 2.265, "conduction_edge": {"shift_eV": 0.037, "weight_kept_percent": 99, "on_the_dopant_percent": 1.3, "split_in_the_minority_spin_between": [{"shift_eV": 0.016, "weight_percent": 47}, {"shift_eV": 0.06, "weight_percent": 50}], "minority_spin_over_majority_eV": 0.023}, "valence_edge": {"note": "It isn't well defined, since the dopant spreads its weight over levels that lie well apart.", "split_in_the_minority_spin_between": [{"shift_eV": -0.306, "weight_percent": 23}, {"shift_eV": 0.253, "weight_percent": 42}, {"shift_eV": 0.928, "weight_percent": 26}]}, "gap_between_the_cell's_filled_and_empty_bands_at_the_k_points_run_eV": 0.167, "next_valleys": [{"band": "conduction", "at": "0.21 of the way from Γ to Z", "from_the_edge_when_undoped_eV": 0.136, "change_eV": 0.012}, {"band": "conduction", "at": "R", "from_the_edge_when_undoped_eV": 0.327, "change_eV": 0.01}], "impurity_bands_in_the_gap": [{"spin": "minority", "range_at_its_few_k_points_eV": [0.42, 0.93], "on_the_dopant_percent": 26, "on_its_neighbours_percent": 27, "can_hold_electrons": 1}], "dopant's_own_levels": [{"shell": "p", "spin": "minority", "range_at_its_few_k_points_eV": [0.45, 0.71], "on_the_dopant_percent": 27}], "energies_looked_at_eV": [-0.8, 5.6], "notes": ["Its k-mesh is too coarse to give a wide band's mean level or filling, and may part one such band into several entries."]}, "r²SCAN, a meta-GGA": {"k_mesh": "6×6×6, shifted off Γ", "spin": "It was started with a moment, and the array's moments are all parallel. An edge's level is the two spins' mean.", "outcome": "Each dopant gives 1 free hole to the host's valence band, or 1.4×10²¹ cm⁻³.", "undoped_gap_eV": 1.92, "gap_change_eV": -0.266, "conduction_edge": {"shift_eV": 0.065, "weight_kept_percent": 99, "on_the_dopant_percent": 1.3, "split_in_the_minority_spin_between": [{"shift_eV": 0.033, "weight_percent": 47}, {"shift_eV": 0.086, "weight_percent": 49}], "minority_spin_over_majority_eV": 0.005}, "valence_edge": {"shift_eV": 0.331, "weight_kept_percent": 74, "on_the_dopant_percent": 17.0, "split_in_the_minority_spin_between": [{"shift_eV": -0.567, "weight_percent": 8}, {"shift_eV": -0.354, "weight_percent": 16}, {"shift_eV": 0.254, "weight_percent": 41}, {"shift_eV": 0.486, "weight_percent": 33}], "minority_spin_over_majority_eV": 0.051}, "next_valleys": [{"band": "conduction", "at": "0.21 of the way from Γ to Z", "from_the_edge_when_undoped_eV": 0.134, "change_eV": 0.007}, {"band": "conduction", "at": "R", "from_the_edge_when_undoped_eV": 0.267, "change_eV": 0.007}], "free_holes": {"undoped_in_a_uniform_background": {"gap_change_eV": 0.054, "fermi_level_below_the_valence_edge_eV": 0.293, "optical_mass_in_electron_masses": 0.697, "unscreened_plasma_energy_eV": 1.64}, "undoped_with_rigid_bands": {"fermi_level_below_the_valence_edge_eV": 0.297, "optical_mass_in_electron_masses": 0.688, "optical_mass_by_axis": {"across c": 0.674, "along c": 0.718}, "unscreened_plasma_energy_eV": 1.65, "states_at_the_fermi_level_per_eV_cm3": 9.4e+21}, "rigid_bands'_change_with_spin_orbit_coupling": {"fermi_level's_depth_eV": 0.026, "optical_mass_percent": 4}}, "scattering_potential_for_holes_eV_ang3": 200.0, "dopant's_own_levels": [{"shell": "p", "lies": "in the valence band", "spin": "minority", "mean_eV": -0.56, "range_eV": [-1.02, -0.2], "filled_percent": 95, "on_the_dopant_percent": 27}], "energies_looked_at_eV": [-1.4, 4.7], "notes": ["We couldn't follow the unfolded band at the sampled k-points, where the dopant mixes strongly with it or another band crosses it, so it's given no Fermi level or mass."]}, "TASK, a meta-GGA made for band gaps": {"k_mesh": "6×6×6, shifted off Γ", "spin": "It was started with a moment, and the array's moments are all parallel. An edge's level is the two spins' mean.", "outcome": "The dopant mixes so strongly with the host's valence band that its holes are neither clearly free nor clearly bound, so they are given no number, Fermi level or mass.", "moment_bohr_magnetons": {"cell": 0.9, "in_the_dopant's_sphere": 0.19, "in_its_neighbours'": 0.1}, "undoped_gap_eV": 2.321, "conduction_edge": {"shift_eV": 0.053, "weight_kept_percent": 98, "on_the_dopant_percent": 2.6, "minority_spin_over_majority_eV": 0.047}, "valence_edge": {"note": "It isn't well defined, since the dopant spreads its weight over levels that lie well apart.", "split_in_the_minority_spin_between": [{"shift_eV": -0.581, "weight_percent": 8}, {"shift_eV": -0.334, "weight_percent": 20}, {"shift_eV": 0.289, "weight_percent": 41}, {"shift_eV": 0.682, "weight_percent": 29}]}, "next_valleys": [{"band": "conduction", "at": "0.21 of the way from Γ to Z", "from_the_edge_when_undoped_eV": 0.366, "change_eV": 0.0}, {"band": "conduction", "at": "R", "from_the_edge_when_undoped_eV": 0.37, "change_eV": 0.015}], "impurity_bands_in_the_gap": [{"spin": "minority", "mean_eV": 0.35, "range_eV": [0.18, 0.68], "filled_percent": 9, "on_the_dopant_percent": 27, "on_its_neighbours_percent": 24, "can_hold_electrons": 1}], "dopant's_own_levels": [{"shell": "p", "lies": "in the valence band", "spin": "majority", "mean_eV": -0.44, "range_eV": [-0.78, -0.22], "filled_percent": 100, "on_the_dopant_percent": 28}, {"shell": "p", "lies": "in the valence band", "spin": "minority", "mean_eV": -0.05, "range_eV": [-0.61, 0.48], "filled_percent": 63, "on_the_dopant_percent": 28}], "energies_looked_at_eV": [-0.8, 5.7], "notes": ["This method puts another state lowest at the conduction edge's k-point than the others do, so its edge and its change of gap are that state's."]}, "LAK, a meta-GGA made for gaps and bonding": {"k_mesh": "6×6×6, shifted off Γ", "spin": "It was started with a moment, and the array's moments are all parallel. An edge's level is the two spins' mean.", "outcome": "The dopant mixes so strongly with the host's valence band that its holes are neither clearly free nor clearly bound, so they are given no number, Fermi level or mass.", "moment_bohr_magnetons": {"in_the_dopant's_sphere": 0.21, "in_its_neighbours'": 0.14}, "undoped_gap_eV": 2.325, "conduction_edge": {"shift_eV": 0.041, "weight_kept_percent": 99, "on_the_dopant_percent": 1.5, "minority_spin_over_majority_eV": 0.023}, "valence_edge": {"note": "It isn't well defined, since the dopant spreads its weight over levels that lie well apart.", "split_in_the_minority_spin_between": [{"shift_eV": -0.275, "weight_percent": 24}, {"shift_eV": 0.243, "weight_percent": 41}, {"shift_eV": 0.841, "weight_percent": 24}]}, "gap_between_the_cell's_filled_and_empty_bands_at_the_k_points_run_eV": 0.159, "next_valleys": [{"band": "conduction", "at": "0.21 of the way from Γ to Z", "from_the_edge_when_undoped_eV": 0.137, "change_eV": 0.001}, {"band": "conduction", "at": "R", "from_the_edge_when_undoped_eV": 0.324, "change_eV": 0.0}], "impurity_bands_in_the_gap": [{"spin": "minority", "mean_eV": 0.54, "range_eV": [0.4, 0.84], "filled_percent": 0, "on_the_dopant_percent": 27, "on_its_neighbours_percent": 29, "can_hold_electrons": 1}], "dopant's_own_levels": [{"shell": "p", "lies": "in the gap", "spin": "minority", "mean_eV": 0.53, "range_eV": [0.4, 0.79], "filled_percent": 0, "on_the_dopant_percent": 28}], "energies_looked_at_eV": [-0.8, 5.3]}}, "run_times": ["PBEsol relaxation of a doped cell in VASP, 6 runs (64 atoms): 192 to 449 s each on 8 vCPUs (AMD EPYC).", "r²SCAN relaxation of a doped cell in VASP, 3 runs (32 to 64 atoms): 1,182 to 6,794 s each on 32 vCPUs (AMD EPYC).", "r²SCAN relaxation of a doped cell in VASP, 2 runs (32 atoms): 383 to 1,664 s each on 16 vCPUs (AMD EPYC, Intel Xeon).", "r²SCAN bands of the doped cell in VASP, 2 runs (32 atoms): 810 to 1,282 s each on 32 vCPUs (AMD EPYC, Intel Xeon).", "r²SCAN stress of the doped cell in VASP, 2 runs (32 atoms): 1,708 to 4,526 s each on 32 vCPUs (AMD EPYC).", "r²SCAN stress of the undoped cell in VASP (32 atoms): 603 s on 32 vCPUs (AMD EPYC).", "r²SCAN bands of the undoped cell in VASP (32 atoms): 377 s on 32 vCPUs (AMD EPYC).", "r²SCAN bands of the undoped cell with carriers in a uniform background in VASP (32 atoms): 465 s on 32 vCPUs (Intel Xeon).", "TASK bands of the doped cell in VASP (32 atoms): 2,362 s on 32 vCPUs (Intel Xeon).", "TASK bands of the undoped cell in VASP (32 atoms): 457 s on 32 vCPUs (Intel Xeon).", "TASK bands of the undoped cell with carriers in a uniform background in VASP (32 atoms): 880 s on 32 vCPUs (Intel Xeon).", "LAK bands of the doped cell in VASP (32 atoms): 1,823 s on 32 vCPUs (AMD EPYC).", "LAK bands of the undoped cell in VASP (32 atoms): 827 s on 32 vCPUs (AMD EPYC).", "LAK bands of the undoped cell with carriers in a uniform background in VASP (32 atoms): 534 s on 32 vCPUs (AMD EPYC).", "HSE06 bands of the doped cell in VASP (32 atoms): 2,457 s on 32 vCPUs (Intel Xeon).", "HSE06 bands of the undoped cell in VASP (32 atoms): 856 s on 32 vCPUs (AMD EPYC)."]}